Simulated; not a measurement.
{"formula": "KPHSe3", "space_group": "C2/m", "property": "effective masses", "method": {"name": "r²SCAN+rVV10 without spin–orbit coupling or phonons, as the bare bands' conductivity masses, averaged over each edge's carriers at 300 K", "program": "The DFT code and BoltzTraP2 26.3.1", "known_error": "In our tests against HSE06 with spin–orbit coupling, r²SCAN's mean masses were 8% off for the electrons of 12 semiconductors and 13% off for the holes of nine, which were mostly too light."}, "notes": ["A carrier's mass is the harmonic mean over directions.", "The distance to the next band is the least at one k-point, among the states within 0.1 eV of the edge.", "Coordinates of k are in the reciprocal axes of the conventional cell.", "The remaining notes are on the crystal's structure and ground state.", "The gap in r²SCAN+rVV10 is typically 20 to 30% too narrow, by our tests."], "values": {"electron_mass_mₑ": 0.37, "electron_masses_by_direction_mₑ": {"along b": 0.27, "along a": 0.28, "normal to the ab plane": 1.1}, "electron_density_of_states_mass_mₑ": 0.42, "effective_density_of_conduction_states_at_300_K_per_cm3": 6.8e+18, "conduction_bottom_at": "Γ", "distance_to_the_next_conduction_band_eV": 0.11, "hole_mass_mₑ": 0.84, "hole_masses_by_direction_mₑ": {"along a": 0.57, "along b": 0.62, "normal to the ab plane": 5.2}, "hole_density_of_states_mass_mₑ": 1.1, "effective_density_of_valence_states_at_300_K_per_cm3": 3e+19, "valence_top_at": "zone-boundary point k = (0, 0, 0.5)", "distance_to_the_next_valence_band_eV": 0.23}, "structure": {"cell": {"a": 12.381, "b": 7.344, "c": 6.916, "beta": 108.1}, "sites": [["K", "4i", 0.1966, 0, 0.6968], ["P", "4i", 0.4725, 0, 0.3277], ["H", "4g", 0, 0.265, 0], ["Se", "4i", 0.2915, 0, 0.2089], ["Se", "8j", 0.058, 0.2522, 0.2668]], "relaxed_in": "r²SCAN+rVV10", "starting_structure": "a calculated one from the Alexandria database"}, "ground_state": {"method": "r²SCAN+rVV10", "program": "dft", "energy_above_hull_meV_per_atom": 13, "magnetic_order": "none"}, "run_times": {"this_property": ["r²SCAN+rVV10 single point with band energies, 6 runs (12 atoms, 30 k-points): from 5 s (bands at 168 k-points) to 26 s (bands at 262 k-points) on 16 vCPUs, summing to 88 s.", "BoltzTraP2, band interpolation and Boltzmann transport (12 atoms, 5 bands, 670 irreducible k-points): 33 s on 4 vCPUs (Intel Xeon).", "Together these used 26 vCPU-minutes."]}}